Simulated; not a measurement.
{"formula": "LaGaO3", "space_group": "Pnma", "property": "relaxed structure and ground state", "method": {"name": "BEEF-vdW", "program": "VASP 6.6.1", "in_general": "The crystal is relaxed with density functional theory in VASP, a plane-wave PAW code, using BEEF-vdW, a nonlocal van der Waals functional that was trained on molecules, solids and surfaces, with spin. DFT starts from a learned potential's guess (PET-MAD or PET-OMat) where that lies near the starting structure, and from the starting structure too where the guess goes far. A few collinear magnetic orders are tried wherever a moment survives, and the relaxation keeps the starting symmetry unless such an order lowers it. All this is at 0 K, for perfectly ordered crystals, without zero-point energy, spin–orbit coupling or a Hubbard U. VASP gives the energies, forces and stresses, and our own optimiser moves the atoms and the cell, with the stress corrected for the finite cutoff."}, "values": {"volume_Å3_per_atom": 12.38, "density_g_per_cm3": 6.88, "formation_energy_eV_per_atom": -2.676, "band_gap_eV": 3.27, "least_direct_gap_eV": 3.37, "magnetic_order": "none"}, "structure": {"cell": {"a": 5.603, "b": 7.917, "c": 5.583}, "sites": [["La", "4c", 0.0315, 0.25, 0.4928], ["Ga", "4a", 0, 0, 0], ["O", "4c", -0.0148, 0.25, 0.9232], ["O", "8d", 0.2155, 0.5412, 0.7163]], "relaxed_in": "BEEF-vdW", "starting_structure": "a measured one from the Crystallography Open Database", "before_relaxation": {"space_group": "Pnma", "cell": {"a": 5.49, "b": 7.771, "c": 5.523}, "sites": [["La", "4c", 0.0175, 0.25, 0.4964], ["Ga", "4a", 0, 0, 0], ["O", "4c", 0.005, 0.25, 0.9335], ["O", "8d", 0.219, 0.5371, 0.72]]}}, "measured": ["Measured at an unlisted temperature: a = 5.490 Å, b = 7.771 Å and c = 5.523 Å (Vasylechko et al., Materials Research Bulletin 35, 333, 2000; COD 1526869). The relaxed volume is 5.1% larger. In the measured cell, the relaxed fractional coordinates put every atom within 0.13 Å of its measured place."], "notes_on_the_results": {"notes": ["Relaxed LaGaO₃: space group Pnma, 20 atoms in the primitive cell, 12.38 Å³ per atom, 6.88 g/cm³", "Neighbours: La has 9 O at 2.42 to 3.10 Å [1 more O at 3.19 Å]. Ga has 6 O (2 at 2.02 and 4 at 2.03 Å) [GaO₆ octahedron]. O1 has 2 Ga at 2.03 Å (155° apart) and 3 La (1 at 2.42, 1 at 2.59 and 1 at 3.10 Å). O2 has 2 Ga at 2.02 and 2.03 Å (156° apart) and 3 La (1 at 2.45, 1 at 2.67 and 1 at 2.82 Å). The shortest La–Ga distance is 3.29 Å, La–La 3.90 Å and Ga–Ga 3.95 Å.", "Formation energy: −2.676 eV per atom, from double hcp La (space group P6_3/mmc), α-Ga (space group Cmce) and O₂ molecules.", "Magnetism: no moments survive from a start with parallel spins.", "Band gap (BEEF-vdW): 3.27 eV, indirect, from the zone-boundary point k = (0.5, 0, 0.5) to Γ. The least direct gap is 3.37 eV, at Γ. Here k is in the reciprocal axes of the conventional cell."]}, "run_times": {"this_calculation": ["VASP, BEEF-vdW single point, 2 runs (20 atoms): 73 s (24 k-points, spin-polarised, light settings) and 2.8 min (90 k-points) on 32 vCPUs (AMD EPYC).", "The learned potential PET-OMat, finite-difference Hessian to precondition DFT's relaxation (20 atoms): 12 s on 4 vCPUs (Intel Xeon).", "VASP, BEEF-vdW relaxation (20 atoms, 24 k-points, 6 steps): 9.2 min on 32 vCPUs (AMD EPYC).", "VASP, BEEF-vdW single point with band energies (20 atoms, 36 k-points, bands at 90 k-points): 7.4 min on 32 vCPUs (AMD EPYC).", "Together these used 11 vCPU-hours."]}}